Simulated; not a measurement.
{"fragment": "AlH3", "formula": "AlH3", "face": "Ni(111)", "about": "Part of a network of reactions for the thermal atomic layer deposition of Ni on itself. The slab was cut from the crystal at rev-vdW-DF2's lattice (a = 3.497 Å), and is 6.1 Å thick, with its lowest 50% of atoms held. It's a magnet in rev-vdW-DF2, with up to 0.7 μB on an atom, and the learned potentials that proposed its structures take no spin. In rev-vdW-DF2's tests of this slab with Cl, CO and an adatom, a finer k-mesh than the energies' moved an energy of adsorption by up to 0.01 eV (0.8%), a wider cell (where the site was the same) by 0.007 eV (0.4%), and more held layers by 0.01 eV (0.6%), where the percentages are of those energies' mean size. r²SCAN+rVV10 makes the clean slab a stronger magnet than rev-vdW-DF2 does (0.81 μB an atom against 0.65), and can stand apart on it: counted from CH₄ and H₂, it puts a C atom 0.48 eV higher, against at most 0.13 on the pure metals without spin.", "method": "Plane-wave PAW DFT. rev-vdW-DF2 made the structures and vibrations, from starts that learned potentials proposed, and r²SCAN+rVV10, optB88-vdW and RPBE are single points on those structures. optB88-vdW is close kin to rev-vdW-DF2, so their agreement shows little, and RPBE has no dispersion, so it binds large fragments too weakly. A star marks what is adsorbed. Each fragment is alone in its cell on a clean face, where a film that grows is crowded and rough. Energies are electronic, with no zero-point energy unless they say so. The slab is Ni64, with its lowest 32 atoms held, in a cell of 0.85 nm² by 20 Å, with a dipole correction. Its k-mesh is 2×2 shifted for structures and 3×3 shifted for energies, which are extrapolated from a Gaussian smearing of 0.2 eV. Each energy had a search for lower electronic states. rev-vdW-DF2's also tested for a magnet, and the other methods have spin only where it found one. Free molecules and solids were relaxed in rev-vdW-DF2 too, in cells and meshes of their own, and each method has one cutoff for them and the slab. Atoms count as bonded within 1.22 times the sum of their covalent radii plus 0.1 Å, and hollows of different stacking aren't told apart. Wavenumbers are with the slab held still, so by the reduced mass the stretch of a bond to one of its atoms is too low, by up to about half where that atom is much the lighter.", "search": "The learned potential PET-MAD relaxed 32 starts, which were made by docking it at random sites. It then tried 16 changes to the lowest. Another learned potential relaxed 96 more starts. DFT relaxed 4 of the proposed structures.", "known_errors": ["Against 9 binding energies of H, O and small molecules on Ru, Rh and Ir, derived from measurements, the mean absolute error was 0.33 eV (29% of the mean size) in rev-vdW-DF2, 0.49 (43%) in r²SCAN+rVV10, 0.33 (29%) in optB88-vdW and 0.29 (25%) in RPBE. In rev-vdW-DF2, all of them were too strong. RPBE's error is mostly that of NH₃ and two alkanes, which it binds too weakly or not at all. In rev-vdW-DF2, 7 differences between them of over 0.2 eV (0.61 on average) were 25% off, and 100% had the right sign. So rev-vdW-DF2 missed our pass mark (0.2 eV and 25%, with differences under 50% off and 85% right in sign). Trends between faces are barely tested. No measured case had a halogen, a precursor or a large ligand, or was on Mo or a compound.", "In all 26 whole reactions that were checked against tabulated enthalpies (of metal halides, carbonyls and RuO₄), all four methods put the way from the gaseous precursor to the film too far uphill, by a mean 1.6 to 1.9 eV a molecule (47% to 57% of the mean size). Their spread doesn't show this error, and how it's shared among the steps is unknown.", "A random 75 early fragments were searched again, about three times as hard and from another seed. In rev-vdW-DF2 that found a state over 0.1 eV lower (3% of a mean formation energy) in 6 of them, by at most 0.8 eV. The larger ones among them had had about 50 to 65 starts on PET-MAD, where later ones have 112."], "first_starts_that_became_something_else_on_PET-MAD": {"Al* + 3 H*": 21, "AlH* + 2 H*": 9}, "adsorption_energy_eV": {"reaction": "AlH3(g) → AlH3*", "rev-vdW-DF2": -2.49, "r²SCAN+rVV10": -2.78, "optB88-vdW": -2.32, "RPBE": -1.7, "range": "1.08 eV, 47% of their mean size (0.46 eV without RPBE)", "signs": "agree"}, "formation_energy_eV": {"reaction": "Al(solid) + 1.5 H2(g) → AlH3*", "rev-vdW-DF2": -1.11, "r²SCAN+rVV10": -1.24, "optB88-vdW": -1.11, "RPBE": -0.4, "range": "0.84 eV, 87% of their mean size (0.13 eV without RPBE)", "signs": "agree"}, "desorption": {"about": "Whole, by detailed balance with an ideal gas, assuming that every collision sticks with no barrier, on 15 sites a nm². It may react sooner. The adsorbate's atoms vibrate harmonically on a rigid slab, with imaginary modes and those under 50 cm⁻¹ raised to that, which understates the entropy of what is loosely bound.", "°C": [200, 300, 400], "rev-vdW-DF2_zero_point_change_on_adsorbing_eV": 0.03, "free_energy_of_adsorption_at_10_Pa_eV": {"rev-vdW-DF2": [-1.31, -1.07, -0.83], "r²SCAN+rVV10": [-1.6, -1.36, -1.12], "optB88-vdW": [-1.14, -0.9, -0.66], "RPBE": [-0.51, -0.27, -0.03]}, "log10_rate_constant_per_s": {"rev-vdW-DF2": [-9.8, -5.3, -2.1], "r²SCAN+rVV10": [-12.9, -7.8, -4.3], "optB88-vdW": [-8.0, -3.8, -0.8], "RPBE": [-1.3, 1.8, 3.9], "range": [11.6, 9.6, 8.2], "range_without_RPBE": [4.9, 4.0, 3.5]}}, "in_rev-vdW-DF2": {"bonded": "Al to 3 Ni; H to 1 Ni (×3)", "bonds_to_the_slab_Å": {"Al1–Ni(s)": [2.32, 2.32, 2.32], "H2–Ni(s)": [1.6], "H3–Ni(s)": [1.6], "H4–Ni(s)": [1.6]}, "own_bonds_Å": {"Al1–H2": 1.77, "Al1–H3": 1.77, "Al1–H4": 1.77}, "bader_charge_e": 0.42, "bader_charges_e": {"Al1": 1.85, "H2": -0.48, "H3": -0.48, "H4": -0.48}, "work_function_eV": {"clean": 5.33, "with_it": 4.69}, "d_band_centre_of_the_bonded_atoms_when_clean_eV": -1.46, "moment_of_the_cell_μB": {"clean": 41.45, "with_it": 40.46}, "largest_move_of_a_slab_atom_Å": 0.13, "wavenumbers_cm-1": "189 190 270 326 346 347 798 910 912 1370 1393 1394", "poses_and_their_eV_above_it_on_the_structures_mesh": [["Al to 3 Ni; H to 1 Ni (×3)", 0.0], ["Al to 3 Ni; H to 1 Ni (×3)", 0.02]], "structure_Å": "Al1 0.00 0.00 1.81; H2 0.00 1.76 1.66; H3 1.53 -0.88 1.65; H4 -1.53 -0.88 1.66; Ni(s) -1.33 -0.76 0.07; Ni(s) 1.32 -0.76 0.07; Ni(s) -0.01 1.53 0.07"}, "doubts": ["Some of these results are doubtful; see the notes after them."], "notes_on_the_results": {"doubts": ["In DFT 1 of its 4 starts didn't stay whole, and the lowest of those became AlH* + 2 H*, so this minimum may be a high and short-lived one, whose energy is no guide to how strongly the face binds it."]}, "run_times": ["a search for a fragment's poses with the learned potential PET-MAD (68 atoms): 145 s on 16 vCPUs (AMD EPYC).", "relaxations with a learned potential, and not DFT (68 atoms): 13 s on one shared H100.", "rev-vdW-DF2 relaxation of a slab, 5 runs (64 to 68 atoms): 78 to 349 s each on 16 vCPUs (AMD EPYC, Intel Xeon).", "rev-vdW-DF2 single point on a slab, with a search for lower electronic states, 3 runs (64 to 68 atoms): 79 to 202 s each on 16 vCPUs (AMD EPYC, Intel Xeon).", "r²SCAN+rVV10 single point on a slab, with a search for lower electronic states, 2 runs (64 to 68 atoms): 303 to 936 s each on 16 vCPUs (AMD EPYC).", "optB88-vdW single point on a slab, with a search for lower electronic states, 2 runs (64 to 68 atoms): 140 to 211 s each on 16 vCPUs (AMD EPYC).", "RPBE single point on a slab, with a search for lower electronic states, 2 runs (64 to 68 atoms): 141 to 299 s each on 16 vCPUs (Intel Xeon).", "rev-vdW-DF2 force constants of an adsorbate by finite differences in the DFT code (68 atoms): 327 s on 16 vCPUs (AMD EPYC)."]}